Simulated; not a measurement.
{"step": "SiH3SiH2SiH2* → SiH3SiH2* + SiH2*", "face": "HfSi(210)", "about": "Part of a network of reactions for the thermal atomic layer deposition of HfSi on itself. The slab was cut from the crystal at rev-vdW-DF2's lattice (a = 6.878, b = 3.778, c = 5.234 Å), and is 6.0 Å thick, with its lowest 42% of atoms held and Si outermost. In rev-vdW-DF2 it had the lowest surface energy of 39 endings of 9 low-index faces that aren't polar, each in its smallest cell, at chemical potentials midway between those of the film's equilibria with its two neighbouring solids. In rev-vdW-DF2's tests of this slab with Cl, CO and an adatom, a finer k-mesh than the energies' moved an energy of adsorption by up to 0.004 eV (0.2%), a wider cell (where the site was the same) by 0.009 eV (0.5%), and more held layers by 0.07 eV (4.1%), where the percentages are of those energies' mean size.", "method": "Plane-wave PAW DFT in our DFT code. rev-vdW-DF2 made the structures and vibrations, from starts that learned potentials proposed, and r²SCAN+rVV10, optB88-vdW and RPBE are single points on those structures. optB88-vdW is close kin to rev-vdW-DF2, so their agreement shows little, and RPBE has no dispersion, so it binds large fragments too weakly. A star marks what is adsorbed. Each fragment is alone in its cell on a clean face, where a film that grows is crowded and rough. Energies are electronic, with no zero-point energy unless they say so. The slab is Hf24Si24, with its lowest 20 atoms held, in a cell of 1.07 nm² by 22.5 Å, with a dipole correction. Its k-mesh is 2×2 shifted for structures and 3×3 for energies, which are extrapolated from a Gaussian smearing of 0.2 eV. Each energy had a search for lower electronic states. rev-vdW-DF2's also tested for a magnet, and the other methods have spin only where it found one. Wavenumbers are with the slab held still, so by the reduced mass the stretch of a bond to one of its atoms is too low, by up to about half where that atom is much the lighter. Reactants and products are each at their lowest found, and apart, from runs that aren't among those timed here. Atoms count as bonded within 1.22 times the sum of their covalent radii plus 0.1 Å, and hollows of different stacking aren't told apart.", "search": "The learned potential PET-MAD began 18 scans and 40 guesses with the bonds half made, and refined the lowest, which it also tried at 24 other places. Another learned potential climbed from 32 copies of the lowest tops. DFT tried 2 of the lowest paths, and a lower one may exist. Moves between sites and conformers are taken to be faster than the step. One calculator jumped between all these structures, which is the likely cause of any warning on its trajectory's energy.", "known_errors": ["Against 15 barriers of small molecules on Ru, Rh, Ir and NiAl, derived from measurements (three are those of functionals that match molecular beams, one of them RPBE), the mean absolute error was 0.41 eV (46% of the mean size) in rev-vdW-DF2, 0.50 (55%) in r²SCAN+rVV10, 0.35 (39%) in optB88-vdW and 0.16 (18%) in RPBE. On average rev-vdW-DF2 put the 7 from the gas 0.56 eV (77%) too low, the 5 splittings on the surface 0.29 eV (31%) too low and the 3 recombinations 0.28 eV (22%) too high. In rev-vdW-DF2, 29 differences between them of over 0.2 eV (0.87 on average) were 58% off, and 86% had the right sign. So rev-vdW-DF2 missed our pass mark (0.2 eV and 25%, with differences under 50% off and 85% right in sign). RPBE met it. Trends between faces are barely tested. No measured case had a halogen, a precursor or a large ligand, or was on Mo or a silicide.", "A random 162 steps were searched again on PET-MAD alone, about three times as hard and from another seed. In rev-vdW-DF2 its top was over 0.1 eV lower (about 14% of a typical barrier) in 24, and that much higher in 11. Only 10 of the lower ones were converged saddles that lead to the products, and those were at most 0.5 eV lower.", "As a test of the program alone, VASP made r²SCAN+rVV10 single points on the same structures for 1099 steps of smaller fragments without spin. Its barriers differed from our DFT code's by a mean 0.004 eV (0.6% of their mean size), and by at most 0.03."], "outcome": "The top is a saddle that was converged on DFT's forces, with a negative curvature along its mode. DFT relaxations from its two sides gave the structures before and after it. Those could stop at 0.05 eV/Å, so either may be a shelf and no true minimum. The Si–Si distance is already 2.98 Å in the minimum before this saddle, which is past what counts as a bond. DFT also followed that first stretch, and its top lies 0.00 eV lower in rev-vdW-DF2, though that is no converged saddle.", "top_above_the_reactants_eV": {"rev-vdW-DF2": 0.22, "r²SCAN+rVV10": 0.25, "optB88-vdW": 0.27, "RPBE": 0.31, "range": "0.09 eV, 34% of their mean size (0.05 eV without RPBE)"}, "rates": {"about": "By transition-state theory, at kT/h over the highest in free energy of the top and the two sides, with no tunnelling, diffusion or count of equivalent paths. Where two fragments meet, a constant is per site, and is to be multiplied by both coverages. The adsorbate's atoms vibrate harmonically on a rigid slab, with imaginary modes and those under 50 cm⁻¹ raised to that, which understates the entropy of what is loosely bound.", "°C": [200, 300, 400], "forward": {"rev-vdW-DF2_zero_point_change_to_the_top_eV": -0.05, "rev-vdW-DF2_prefactor_over_the_top_at_300_°C_per_s": "6.8e+12", "log10_rate_constant_per_s": {"rev-vdW-DF2": [11.0, 11.4, 11.6], "r²SCAN+rVV10": [10.7, 11.1, 11.4], "optB88-vdW": [10.5, 11.0, 11.3], "RPBE": [10.1, 10.6, 11.0], "range": [0.9, 0.8, 0.6], "range_without_RPBE": [0.5, 0.4, 0.3]}}, "backward": {"rev-vdW-DF2_zero_point_change_to_the_top_eV": -0.03, "rev-vdW-DF2_prefactor_over_the_top_at_300_°C_per_s": "6.1e+12", "log10_rate_constant_per_s": {"rev-vdW-DF2": [7.9, 8.8, 9.4], "r²SCAN+rVV10": [6.9, 7.9, 8.7], "optB88-vdW": [7.6, 8.5, 9.2], "RPBE": [7.1, 8.1, 8.8], "range": [1.0, 0.9, 0.7], "range_without_RPBE": [1.0, 0.9, 0.7]}}}, "in_rev-vdW-DF2": {"apart": {"SiH3SiH2SiH2*": "Si to 1 Hf and 1 Si; H to 1 Hf (×3); Si to 2 Hf; Si to 2 Hf and 1 Si", "SiH2*": "Si to 2 Hf and 1 Si; H to 1 Hf", "SiH3SiH2*": "Si to 2 Hf and 1 Si; H to 1 Hf (×2); Si to 2 Hf"}, "along_the_path": {"before": {"eV_against_the_top_on_the_structures_mesh": 0.0, "parting_Si1–Si4_Å": 2.98, "bonded": "Si to 2 Hf and 1 Si (×2); H to 1 Hf (×3); Si to 3 Hf and 1 Si"}, "top": {"eV_against_the_top_on_the_structures_mesh": 0.0, "parting_Si1–Si4_Å": 3.25, "bonded": "Si to 2 Hf and 1 Si (×2); H to 1 Hf (×3); Si to 3 Hf and 1 Si"}, "after": {"eV_against_the_top_on_the_structures_mesh": -0.06, "parting_Si1–Si4_Å": 3.66, "bonded": "Si to 2 Hf and 1 Si (×3); H to 1 Hf (×3)"}}, "at_the_top": {"bonds_to_the_slab_Å": {"Si1–Si(s)": [2.45], "Si1–Hf(s)": [2.62, 2.88], "H3–Hf(s)": [2.08], "Si4–Hf(s)": [2.6, 3.08, 3.11], "Si4–Si(s)": [2.67], "H6–Hf(s)": [2.09], "Si7–Hf(s)": [2.81, 2.84], "Si7–Si(s)": [2.9], "H9–Hf(s)": [2.0]}, "own_bonds_Å": {"Si1–H2": 1.5, "Si1–H3": 1.59, "Si4–H5": 1.5, "Si4–H6": 1.64, "Si4–Si7": 2.71, "Si7–H8": 1.5, "Si7–H9": 1.63, "Si7–H10": 1.5}, "bader_charge_e": -1.28, "bader_charges_e": {"Si1": 0.87, "Si4": 0.8, "Si7": 1.52}, "work_function_eV": {"clean": 4.4, "with_it": 4.61}, "d_band_centre_of_the_bonded_atoms_when_clean_eV": 1.41, "largest_move_of_a_slab_atom_Å": 0.26, "wavenumbers_cm-1": "64 126 151 156 191 237 244 277 297 393 430 442 488 494 545 560 590 652 781 896 1160 1192 1264 1425 1471 1620 2060 2066 2074 2087", "structure_Å": "Si1 0.00 0.00 1.56; H2 -0.22 -0.52 2.95; H3 -1.52 0.34 1.25; Si4 1.10 3.05 1.35; H5 1.22 2.81 2.83; H6 -0.19 4.04 1.52; Si7 3.29 4.61 1.67; H8 4.12 3.65 2.47; H9 4.44 5.78 1.59; H10 2.42 5.32 2.67; Hf(s) -1.60 0.20 -0.82; Hf(s) 1.72 0.51 -0.34; Si(s) 0.12 -1.87 -0.02; Si(s) -0.09 2.39 -0.95; Hf(s) 2.39 3.70 -0.82; Hf(s) -0.62 5.00 -0.28; Hf(s) 4.47 6.20 -0.36; Si(s) 1.68 6.29 -0.08"}}, "doubts": ["Some of these results are doubtful; see the notes after them."], "notes_on_the_results": {"doubts": ["On a rigid slab the saddle has no imaginary mode, so its lowest one is left out of the rates."]}, "run_times": ["a search for a fragment's poses with the learned potential PET-MAD (58 atoms): 300 s on 16 vCPUs (Intel Xeon).", "a search for a step's saddles with the learned potential PET-MAD (58 atoms): 989 s on 16 vCPUs (Intel Xeon).", "rev-vdW-DF2 search for a saddle and its ends in our DFT code, with the learned potential PET-MAD choosing the steps, 2 runs (58 atoms): 303 to 473 s each on 16 vCPUs (AMD EPYC, Intel Xeon).", "rev-vdW-DF2 relaxation of a slab in our DFT code (48 atoms): 69 s on 16 vCPUs (Intel Xeon).", "rev-vdW-DF2 single point on a slab in our DFT code, with a search for lower electronic states, 3 runs (48 to 58 atoms): 25 to 324 s each on 16 vCPUs (Intel Xeon).", "r²SCAN+rVV10 single point on a slab in our DFT code, with a search for lower electronic states, 2 runs (48 to 58 atoms): 90 to 119 s each on 16 vCPUs (AMD EPYC, Intel Xeon).", "optB88-vdW single point on a slab in our DFT code, with a search for lower electronic states, 2 runs (48 to 58 atoms): 43 to 50 s each on 16 vCPUs (AMD EPYC).", "RPBE single point on a slab in our DFT code, with a search for lower electronic states, 2 runs (48 to 58 atoms): 24 to 25 s each on 16 vCPUs (AMD EPYC).", "searches for saddles and their ends with a learned potential, and not DFT (58 atoms): 25 s on one shared H100.", "rev-vdW-DF2 force constants of an adsorbate by finite differences in our DFT code, 2 runs (58 atoms): 382 to 631 s each on 16 vCPUs (Intel Xeon)."]}